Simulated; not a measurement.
{"formula": "TaO(PO4)", "space_group": "Cc", "property": "piezoelectric response", "method": {"name": "r²SCAN, from the Berry phases and stresses of strained cells, the Born charges and the vibrations at Γ, at 0 K", "program": "dft", "known_error": "In our tests of r²SCAN on three crystals like wurtzite, d₃₃ was 2 to 20% from the measured one, and a soft crystal's coefficients, or those whose electrons' and atoms' parts largely cancel, can be much further off."}, "notes": ["The coefficients are the independent ones of one domain, in Voigt's notation, with x along a and y in the plane of a and b. e is for a held strain, and d for a free crystal. Both change sign in the inverted crystal.", "The values leave out spin–orbit coupling.", "The remaining notes are on the crystal's structure and ground state.", "In a wide-gap oxide of Ti, V, Nb, Ta, Mo or W, the gap in r²SCAN is typically 0 to 15% below the measured edge of absorption, by our tests."], "caution": "The crystal's structure or ground state is in some doubt; see the notes after the results.", "values": {"largest_longitudinal_e_C_per_m2": 11.6, "largest_longitudinal_d_pC_per_N": 56.7, "largest_shear_d_pC_per_N": 66.3, "size_of_hydrostatic_d_pC_per_N": 15.3, "largest_longitudinal_g_mV_m_per_N": 32.7, "largest_thickness_coupling_k2_percent": 32.0, "largest_shear_thickness_coupling_k2_percent": 31.0, "largest_clamped_film_e31f_C_per_m2": 6.29, "largest_harvesting_figure_GPa": 30.1, "e_C_per_m2": {"e11": 0.1, "e12": -0.3, "e13": 4.03, "e15": 3.13, "e24": 0.0, "e26": -0.01, "e31": 0.18, "e32": -0.53, "e33": 7.14, "e35": 5.44}, "d_pC_per_N": {"d11": 3.5, "d12": -14.7, "d13": 18.6, "d15": 30.6, "d24": -0.1, "d26": -0.1, "d31": 5.6, "d32": -25.4, "d33": 33.3, "d35": 52.9}, "elastic_constants_GPa": {"C11": 319, "C12": 68.3, "C13": 124, "C22": 59.3, "C23": 18.7, "C33": 208, "C44": 31.0, "C55": 111, "C66": 65.7, "C15": -75.5, "C25": -0.4, "C35": 0.2, "C46": -3.4}}, "structure": {"cell": {"a": 7.442, "b": 7.404, "c": 7.486, "beta": 120.39}, "sites": [["Ta", "4a", 0, 0.247, 0], ["P", "4a", 0.2432, 0.3734, 0.7435], ["O", "4a", 0.0731, 0.4941, 0.5761], ["O", "4a", 0.149, 0.2538, 0.8406], ["O", "4a", 0.2447, 0.1791, 0.2448], ["O", "4a", 0.337, 0.2547, 0.6453], ["O", "4a", 0.4144, 0.4925, 0.9125]], "relaxed_in": "r²SCAN", "starting_structure": "a calculated one from the Open Quantum Materials Database"}, "ground_state": {"method": "r²SCAN", "program": "dft", "energy_above_hull_meV_per_atom": 20, "magnetic_order": "none"}, "notes_on_the_results": {"notes": ["The longitudinal e is largest in size along (x, y, z) = (0.48, 0.00, 0.87), at +11.65 C/m². Of that, 0.00 comes from the electrons with the atoms held, and +11.65 from the atoms' shifts, to which the vibration at 50 cm⁻¹ (64% Ta, 24% O and 12% P, by kinetic energy) gives +9.27.", "A plate's most nearly longitudinal thickness vibration has a coupling k² of up to 32.0%, with the plate's normal along (x, y, z) = (0.43, 0.00, 0.90). Along it, the static permittivity with the cell held is 139, and the stiffness against stretching is 231 GPa. A shear thickness vibration's k² is up to 31.0%, with the normal along (x, y, z) = (−0.30, 0.00, 0.96). Its motion is along (x, y, z) = (0.80, 0.00, 0.60), with an e of 5.69 C/m² in size and a stiffness at zero field of 112 GPa. The static permittivity along that normal is 72.9.", "In a film that its substrate holds in the plane, the transverse coefficient e₃₁,f, which is the charge on its faces for a stretch in the plane, is up to 6.29 C/m² in size, with the film's normal along (x, y, z) = (0.47, 0.00, 0.88). With that normal, e₃₁,f is −6.29 C/m² for a stretch along (x, y, z) = (0.88, 0.00, −0.47), against −2.02 for one across that. Of the −6.29, +0.03 comes from the electrons with the atoms held, and −6.32 from the atoms' shifts, to which the vibration at 50 cm⁻¹ (64% Ta, 24% O and 12% P, by kinetic energy) gives −5.47. The harvesting figure e₃₁,f²/ε is up to 30.1 GPa, with the normal along (x, y, z) = (−0.12, 0.93, 0.35), where e₃₁,f is 2.27 C/m² in size and the film's relative permittivity is 19.4.", "In size, the largest longitudinal d is 56.7 pC/N, along (x, y, z) = (0.51, 0.00, 0.86). The largest voltage coefficient g of a plate with electrodes on its faces, which is d over the free crystal's permittivity, both along its normal, is 32.7 mV m/N, along (x, y, z) = (0.10, 0.98, 0.14). The largest shear coefficient of any cut is 66.3 pC/N in size, with the field along (x, y, z) = (0.40, 0.58, 0.71), and the shear in a plane that contains the field. The hydrostatic coefficient, which is the polarisation that an equal pressure on all sides gives, is 15.3 pC/N in size.", "The remaining notes are on the crystal's structure and ground state.", "The crystal lies 20 meV per atom above another structure of this formula, one from the Materials Project in space group Pnma."]}, "run_times": {"this_property": ["r²SCAN DFPT Γ-point phonons, permittivity and Born charges with their ground state (14 atoms, 54 k-points, further k-points of its own for the field's response): 40 s on 16 vCPUs (Intel Xeon).", "r²SCAN single point with Berry-phase polarisation, 9 runs (14 atoms, 100 k-points): 22 to 61 s each on 4 vCPUs (Intel Xeon), summing to 5.5 min.", "Together these used 33 vCPU-minutes."]}}